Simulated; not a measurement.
{"formula": "Cr3Se4", "space_group": "C2/m", "property": "electric field gradients and quadrupole couplings", "method": {"name": "r²SCAN", "program": "dft", "known_error": "In our tests on 74 crystals, none a known magnet or with a U, 83 quadrupole couplings lay typically 10% from the measured ones, but small ones can be far off, and in four salts with nearly degenerate d orbitals Fe's Mössbauer splittings were mostly 1.6 to 3 times too large."}, "notes": ["The gradients are for atoms at rest. Vzz is the tensor's principal value of largest size. A coupling is the size of eQVzz/h, for the isotope's tabulated quadrupole moment Q (Stone, IAEA, INDC(NDS)-0833, 2021). A site's number counts its element's sites in the structure's order.", "The gradients are those of the magnetic state, whose order, uneven filling of the orbitals or slight distortion can give a site a gradient or an asymmetry that the structure's symmetry forbids. Where it makes a site's atoms differ, the largest is given. An NQR line leaves out the hyperfine field of that order, which would split it.", "The remaining notes are on the crystal's structure and ground state.", "Without a U, r²SCAN can turn an insulating sulfide or selenide with moments into a metal, as r²SCAN did GaV₄S₈ in our tests, though most such metals had no gap in HSE06 either.", "r²SCAN can give a metal moments that are too large, or that the real one lacks, and can choose the wrong order.", "r²SCAN's large moments on Cr made several metals' volumes over 5% too large in our tests."], "caution": "Some of these results are doubtful; see the notes after them.", "structure": {"cell": {"a": 13.378, "b": 3.669, "c": 6.414, "beta": 117.13}, "sites": [["Cr", "2a", 0, 0, 0], ["Cr", "4i", 0.2616, 0, 0.2797], ["Se", "4i", 0.1243, 0, 0.4515], ["Se", "4i", 0.3656, 0, 0.0219]], "relaxed_in": "r²SCAN", "starting_structure": "a calculated one from the Materials Project"}, "values": {"sites": {"Cr1": {"Vzz_1e21_V_per_m2": -1.51, "asymmetry": 0.46, "Vzz_axis": "at 13° to its shortest bond (to Se)", "isotope": "53Cr", "quadrupole_coupling_size_MHz": 5.47, "highest_NQR_line_MHz": 2.83}, "Cr2": {"Vzz_1e21_V_per_m2": 0.45, "asymmetry": 0.28, "Vzz_axis": "at 53° to its shortest bond (to Se)", "isotope": "53Cr", "quadrupole_coupling_size_MHz": 1.62, "highest_NQR_line_MHz": 0.819}, "Se1": {"Vzz_1e21_V_per_m2": 4.82, "asymmetry": 0.06}, "Se2": {"Vzz_1e21_V_per_m2": -5.75, "asymmetry": 0.43}}}, "ground_state": {"method": "r²SCAN", "program": "dft", "energy_above_hull_meV_per_atom": 0, "magnetic_order": "ferromagnetic"}, "notes_on_the_results": {"notes": ["By Löwdin's projections, Cr1's d orbitals hold 4.78 electrons, and dxy + dx²−y² − (dxz + dyz)/2 − dz² is −0.06, with z along the axis of Vzz; Cr2's d orbitals hold 4.75 electrons, and dxy + dx²−y² − (dxz + dyz)/2 − dz² is +0.02, with z along the axis of Vzz. These counts move charge from anions to cations, so they compare only between sites with like neighbours, and to about 0.03 electron. A positive imbalance makes Vzz more positive, but uneven p orbitals, which aren't counted, often outweigh it.", "At Se1 and Se2, a coarser mesh of k-points may change the gradient by up to a quarter, or by 0.04 × 10²¹ V/m² where it is small."]}, "run_times": {"this_property": ["r²SCAN single point with electric field gradients, 2 runs (7 atoms, spin-polarised): 37 s (1,500 k-points) and 65 s (3,000 k-points) on 16 vCPUs (AMD EPYC).", "r²SCAN single point (7 atoms, 768 k-points, spin-polarised): 28 s on 16 vCPUs (AMD EPYC).", "Together these used 35 vCPU-minutes."]}}